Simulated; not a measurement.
{"material": "amorphous SiO₂/largely crystalline HfO₂ with an oxide layer of 75% Be and 25% Ga", "family": "dipole layers between amorphous silica and largely crystalline hafnia", "design": {"dopant": "Ga", "codopant": "Be", "share": 75}, "added_cations_1e14_per_cm2": {"Be": 5.44, "Ga": 1.81}, "method": "Learned potentials made this structure. NEP89 quenched the two films, and PET-MAD relaxed them, and then, with every mass set to 25 u, melted the middle of the stack at 5000 K, held it at 3200 K for 4.5 ps, cooled it to 1400 K in 9 ps and then to 100 K, and relaxed it. r²SCAN at 500 eV (PAW, Γ point, dipole correction) then relaxed it for up to 12 steps, towards 0.12 eV/Å. Atoms tagged 0 stayed where the potentials put them, and those tagged 2 moved as one body. The undoped stacks' and crystalline oxides' values were calculated beforehand in the DFT code, with the same PAW files. A threshold shift is the vacuum step of a blank, which is the same stack with a layer of HfO₂, less this stack's.", "check_against_measurements": "This method missed its check: for six elements, differences between mean shifts were 0.32 V off, where 0.25 was allowed and predicting no change gives 0.44. That supports a large change's direction, and not its size. The other quantities are unchecked. No measured shift was compared for Be. No measured shift was compared for Ga.", "limits": "There is no silicon channel, gate metal or fixed charge, and the layer was put at the interface by hand. The potentials have no explicit long-range electrostatics. PET-MAD's energies favour large dipoles more than r²SCAN's do, so it probably exaggerates differences between layers. The slab's free faces can set its gap. The melt's height is fixed by an assumed volume for each oxide, which the added thickness mostly repeats.", "note": "This is one small glass. Its step scatters from glass to glass by 0.6 to 1.2 V, depending on the layer, so only the mean of many is a prediction. A state's shares are as the DFT code divides it among the atoms, and another division would give other shares.", "zero_of_the_shifts": "The blank only adds HfO₂ to HfO₂, which should shift nothing, yet its vacuum step lies 0.26 ± 0.05 V from that of the stack with no layer, for an unknown cause. So the zero of these shifts is unsure by about that much, and those from the blank were mostly more negative than the measured ones.", "threshold_shift_of_all_cells_V": {"mean": 0.144, "standard_error": 0.078, "cells": 127, "mean_from_the_stack_with_no_layer": 0.412}, "r2SCAN": {"vacuum_step_hafnia_less_silica_eV": -1.631, "slab_gap_eV": 3.687, "highest_filled_state_shares": {"O": 0.94, "Si": 0.03, "Hf": 0.01, "Be": 0.02, "Ga": 0.01}, "lowest_empty_state_shares": {"O": 0.43, "Si": 0.01, "Hf": 0.46, "Be": 0.02, "Ga": 0.08}, "threshold_shift_V": 0.28, "largest_force_left_eV_per_angstrom": 0.104, "dopants": {"Be": {"effective_coordination_number": 3.21, "oxygen_bond_angstrom": 1.567, "share_of_its_oxygens_on_Si": 0.3, "share_of_its_oxygens_on_Hf": 0.85}, "Ga": {"effective_coordination_number": 3.84, "oxygen_bond_angstrom": 1.839, "share_of_its_oxygens_on_Si": 0.62, "share_of_its_oxygens_on_Hf": 0.5}}, "Si_O_Si_bridges": 42, "oxygens_on_one_Si": 12, "O_O_bonds": 0}, "structure_from_the_learned_potentials": {"cell_angstrom": [10.5, 10.5, 28.0], "elements": "O O O O Si O O Si O Si O Si O O O O O Si Si O O Si Si Si O Si O O O Si O O O Si Si O O O Si O Si O O Si O Si O O Si O O O O O Si O O O O O O Si O Si Si O O O Si O O Si O O Hf O O O O O Hf O Hf Hf O O O Hf Hf O Hf Hf O O Hf Hf O O O O O O O O O Hf O O Hf Hf O O O O O O O Hf O O O Hf Hf Hf O Hf Hf O O O Hf O O O Hf O O O Hf O Hf O Hf O Be O Ga O O O Be O O Be Be Be O Be O Ga O", "tags": "11101010110011101010101001111111010100000111000000000001100111001111000111221212221211212222211111112212122121221211212111211122221221122111212211111111111111111", "positions_angstrom": [[2.277, 6.261, 11.567], [8.165, 8.269, 9.918], [0.092, 0.681, 15.354], [5.884, 2.443, 5.647], [1.65, 4.412, 15.101], [0.564, 1.267, 5.562], [7.424, 1.938, 12.486], [8.22, 1.629, 8.447], [8.687, 5.856, 9.368], [3.579, 5.616, 10.718], [4.979, 0.571, 7.413], [3.121, 4.092, 7.83], [7.959, 9.137, 12.346], [0.656, 9.594, 9.91], [0.99, 8.385, 14.452], [8.508, 2.124, 5.408], [10.411, 0.219, 12.366], [9.2, 8.319, 6.025], [1.513, 8.465, 9.119], [8.0, 7.351, 5.419], [5.323, 0.496, 10.118], [5.835, 0.018, 8.666], [8.642, 8.036, 11.475], [1.862, 1.843, 8.925], [3.276, 1.653, 5.779], [4.397, 7.933, 9.134], [8.36, 1.877, 10.013], [3.202, 4.9, 9.276], [10.363, 5.221, 11.259], [0.745, 6.573, 11.113], [5.884, 2.877, 10.449], [0.944, 7.027, 9.584], [7.012, 6.582, 7.696], [8.774, 5.393, 10.916], [3.934, 6.487, 6.317], [3.059, 8.774, 9.516], [9.583, 1.3, 7.644], [5.411, 6.386, 5.623], [4.66, 1.943, 6.597], [0.157, 7.94, 5.375], [6.974, 6.236, 6.094], [2.252, 0.007, 11.913], [3.272, 2.014, 9.742], [7.386, 2.645, 11.048], [1.915, 0.639, 7.833], [9.534, 1.0, 6.041], [1.792, 3.168, 7.962], [2.84, 7.321, 5.458], [8.152, 7.243, 8.656], [7.395, 0.229, 8.259], [2.162, 9.77, 5.572], [4.149, 7.168, 7.759], [7.429, 4.682, 5.776], [3.195, 5.057, 6.542], [1.643, 8.293, 5.955], [8.308, 3.872, 14.281], [4.597, 6.846, 10.32], [9.048, 9.944, 5.774], [7.467, 2.858, 7.689], [10.302, 7.776, 11.77], [4.281, 4.63, 11.741], [7.278, 2.725, 13.916], [4.41, 3.12, 7.686], [1.981, 0.748, 6.188], [4.623, 1.873, 10.589], [0.823, 1.597, 10.139], [5.638, 8.909, 8.82], [4.194, 1.823, 12.177], [7.337, 3.072, 6.081], [9.196, 7.953, 7.628], [1.437, 8.235, 7.552], [0.855, 0.233, 11.049], [6.019, 9.572, 14.188], [0.638, 8.642, 19.035], [2.212, 0.52, 22.197], [0.459, 6.918, 22.621], [4.078, 5.81, 18.158], [2.215, 9.766, 20.612], [7.389, 3.086, 18.931], [5.712, 9.774, 20.609], [9.211, 0.521, 22.195], [5.712, 7.246, 20.81], [9.318, 9.595, 18.49], [5.712, 0.523, 22.193], [7.596, 1.511, 15.045], [3.149, 0.227, 14.197], [5.712, 1.996, 20.803], [7.127, 2.124, 17.051], [7.463, 8.36, 21.093], [7.462, 4.478, 22.566], [5.711, 5.773, 22.198], [0.463, 3.106, 21.095], [3.963, 4.477, 22.569], [0.535, 3.393, 18.782], [9.878, 7.288, 15.361], [0.606, 2.302, 17.03], [1.845, 6.844, 17.456], [2.771, 3.812, 14.15], [3.95, 8.566, 18.989], [0.321, 3.467, 15.158], [0.462, 4.476, 22.566], [9.212, 7.242, 20.8], [9.028, 3.129, 16.904], [7.465, 6.92, 22.62], [7.432, 8.936, 18.976], [7.463, 3.11, 21.092], [2.212, 7.239, 20.807], [7.365, 5.706, 18.408], [3.961, 8.358, 21.097], [9.043, 4.727, 18.335], [7.462, 9.728, 22.568], [0.46, 9.725, 22.563], [5.612, 0.634, 16.883], [2.212, 1.989, 20.805], [4.045, 0.659, 18.981], [2.851, 9.473, 16.842], [3.96, 6.919, 22.625], [5.695, 4.619, 18.483], [9.213, 1.992, 20.805], [8.329, 0.301, 17.22], [3.905, 3.358, 18.955], [2.05, 5.016, 18.508], [3.961, 3.109, 21.094], [3.688, 7.539, 17.156], [2.436, 1.61, 17.415], [2.22, 10.277, 18.515], [2.211, 5.769, 22.198], [5.711, 4.524, 20.611], [3.961, 1.669, 22.621], [3.963, 9.727, 22.57], [4.635, 9.835, 15.427], [7.461, 1.67, 22.618], [9.209, 9.769, 20.61], [3.573, 7.718, 15.119], [5.575, 9.778, 18.491], [9.213, 4.519, 20.609], [0.462, 1.667, 22.624], [5.452, 8.555, 16.864], [1.144, 10.277, 13.904], [0.136, 5.915, 18.756], [9.212, 5.772, 22.192], [9.333, 5.561, 16.165], [0.463, 8.355, 21.092], [2.214, 4.518, 20.613], [0.502, 7.331, 18.113], [5.748, 3.188, 14.083], [8.81, 0.134, 15.436], [0.274, 0.584, 18.229], [8.115, 6.536, 11.865], [1.291, 6.001, 14.804], [9.297, 4.071, 15.428], [7.986, 4.088, 11.256], [2.019, 4.152, 16.709], [2.17, 7.321, 14.661], [3.658, 1.996, 18.29], [7.386, 9.126, 13.714], [5.855, 3.564, 16.845], [3.401, 0.628, 12.706], [8.598, 8.879, 14.825], [4.264, 3.554, 13.176], [9.867, 8.089, 17.11]]}, "structure_after_r2SCAN": {"cell_angstrom": [10.5, 10.5, 28.0], "elements": "O O O O Si O O Si O Si O Si O O O O O Si Si O O Si Si Si O Si O O O Si O O O Si Si O O O Si O Si O O Si O Si O O Si O O O O O Si O O O O O O Si O Si Si O O O Si O O Si O O Hf O O O O O Hf O Hf Hf O O O Hf Hf O Hf Hf O O Hf Hf O O O O O O O O O Hf O O Hf Hf O O O O O O O Hf O O O Hf Hf Hf O Hf Hf O O O Hf O O O Hf O O O Hf O Hf O Hf O Be O Ga O O O Be O O Be Be Be O Be O Ga O", "tags": "11101010110011101010101001111111010100000111000000000001100111001111000111221212221211212222211111112212122121221211212111211122221221122111212211111111111111111", "positions_angstrom": [[2.244, 6.284, 11.548], [8.127, 8.278, 9.906], [-0.039, 0.698, 15.316], [5.884, 2.443, 5.647], [1.524, 4.433, 15.064], [0.564, 1.267, 5.562], [7.367, 1.959, 12.467], [8.22, 1.629, 8.447], [8.692, 5.869, 9.38], [3.542, 5.629, 10.704], [4.979, 0.571, 7.413], [3.121, 4.092, 7.83], [7.882, 9.152, 12.317], [0.616, 9.607, 9.879], [0.862, 8.42, 14.44], [8.508, 2.124, 5.408], [10.323, 0.24, 12.322], [9.2, 8.319, 6.025], [1.485, 8.469, 9.116], [8.0, 7.351, 5.419], [5.324, 0.503, 10.119], [5.835, 0.018, 8.666], [8.594, 8.055, 11.465], [1.862, 1.843, 8.925], [3.276, 1.653, 5.779], [4.376, 7.934, 9.136], [8.337, 1.901, 10.011], [3.175, 4.915, 9.263], [10.331, 5.238, 11.29], [0.708, 6.588, 11.108], [5.842, 2.894, 10.446], [0.896, 7.037, 9.577], [7.012, 6.582, 7.696], [8.746, 5.408, 10.93], [3.934, 6.487, 6.317], [3.03, 8.761, 9.528], [9.583, 1.3, 7.644], [5.411, 6.386, 5.623], [4.66, 1.943, 6.597], [0.157, 7.94, 5.375], [6.974, 6.236, 6.094], [2.172, 0.006, 11.899], [3.261, 2.006, 9.741], [7.346, 2.669, 11.03], [1.915, 0.639, 7.833], [9.534, 1.0, 6.041], [1.792, 3.168, 7.962], [2.84, 7.321, 5.458], [8.152, 7.243, 8.656], [7.395, 0.229, 8.259], [2.162, 9.77, 5.572], [4.149, 7.168, 7.759], [7.429, 4.682, 5.776], [3.195, 5.057, 6.542], [1.643, 8.293, 5.955], [8.193, 3.91, 14.252], [4.575, 6.847, 10.322], [9.048, 9.944, 5.774], [7.467, 2.858, 7.689], [10.26, 7.801, 11.756], [4.214, 4.616, 11.718], [7.178, 2.755, 13.882], [4.41, 3.12, 7.686], [1.981, 0.748, 6.188], [4.603, 1.867, 10.596], [0.796, 1.615, 10.122], [5.615, 8.915, 8.826], [4.127, 1.816, 12.173], [7.337, 3.072, 6.081], [9.196, 7.953, 7.628], [1.437, 8.235, 7.552], [0.789, 0.246, 11.019], [5.908, 9.605, 14.138], [0.503, 8.664, 18.989], [2.065, 0.551, 22.151], [0.312, 6.95, 22.575], [3.944, 5.829, 18.124], [2.068, 9.798, 20.567], [7.235, 3.085, 18.885], [5.566, 9.805, 20.563], [9.064, 0.552, 22.149], [5.565, 7.278, 20.764], [9.182, 9.615, 18.439], [5.565, 0.555, 22.148], [7.482, 1.542, 15.01], [3.028, 0.268, 14.187], [5.565, 2.028, 20.758], [6.993, 2.152, 17.007], [7.316, 8.392, 21.047], [7.316, 4.51, 22.52], [5.565, 5.805, 22.152], [0.317, 3.138, 21.049], [3.816, 4.509, 22.524], [0.384, 3.426, 18.744], [9.75, 7.307, 15.326], [0.464, 2.316, 16.995], [1.707, 6.878, 17.413], [2.672, 3.842, 14.137], [3.806, 8.585, 18.942], [0.198, 3.484, 15.107], [0.315, 4.508, 22.52], [9.066, 7.273, 20.754], [8.903, 3.157, 16.866], [7.318, 6.952, 22.574], [7.292, 8.967, 18.93], [7.316, 3.142, 21.046], [2.065, 7.271, 20.761], [7.229, 5.715, 18.382], [3.814, 8.39, 21.051], [8.919, 4.76, 18.291], [7.316, 9.76, 22.522], [0.314, 9.757, 22.518], [5.486, 0.652, 16.838], [2.065, 2.021, 20.759], [3.909, 0.678, 18.934], [2.73, 9.502, 16.803], [3.813, 6.95, 22.579], [5.557, 4.628, 18.432], [9.066, 2.024, 20.759], [8.2, 0.323, 17.174], [3.776, 3.372, 18.913], [1.906, 5.054, 18.465], [3.815, 3.141, 21.049], [3.556, 7.55, 17.108], [2.288, 1.643, 17.392], [2.086, 10.298, 18.469], [2.065, 5.801, 22.152], [5.565, 4.556, 20.565], [3.814, 1.701, 22.575], [3.816, 9.759, 22.524], [4.522, 9.848, 15.382], [7.314, 1.702, 22.572], [9.063, 9.801, 20.564], [3.435, 7.734, 15.075], [5.436, 9.79, 18.444], [9.066, 4.55, 20.563], [0.315, 1.699, 22.578], [5.313, 8.569, 16.818], [1.034, 10.302, 13.874], [-0.01, 5.953, 18.708], [9.065, 5.804, 22.146], [9.216, 5.581, 16.132], [0.316, 8.387, 21.046], [2.067, 4.55, 20.568], [0.366, 7.364, 18.064], [5.646, 3.194, 14.049], [8.674, 0.152, 15.387], [0.132, 0.602, 18.188], [8.083, 6.554, 11.873], [1.154, 6.02, 14.766], [9.182, 4.091, 15.4], [7.93, 4.116, 11.242], [1.877, 4.186, 16.673], [2.026, 7.346, 14.633], [3.521, 2.011, 18.252], [7.273, 9.144, 13.669], [5.731, 3.593, 16.784], [3.294, 0.65, 12.7], [8.457, 8.892, 14.794], [4.159, 3.567, 13.158], [9.74, 8.118, 17.061]]}, "run_times": ["melt and quench of 2 cells with the learned potential PET-MAD, 64 runs (161 atoms): 1,880 to 5,848 s each on 4 vCPUs (AMD EPYC, Intel Xeon).", "r²SCAN relaxation, 127 runs (161 atoms): 128 to 845 s each on 16 vCPUs (AMD EPYC, Intel Xeon).", "HSE06 single point, 4 runs (161 atoms): 317 to 617 s each on 16 vCPUs (AMD EPYC)."]}